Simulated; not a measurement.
{"formula": "LaMgCoGe2", "space_group": "I-4m2", "property": "relaxed structure and formation energy", "method": {"name": "r²SCAN", "program": "dft", "known_error": "On magnetic metals in our tests, it missed measured formation enthalpies by 0.08 eV per atom and volumes by 2% on average. Its competing phases and elements may have used any of our builds. Put on one zero, their energies agreed within 0.13 meV per atom in nine of ten, but about one magnetic run in fifty ended in another state."}, "notes": ["A learned potential took the relaxation's first steps, and DFT finished it. No distortion of lower symmetry was looked for, except any that an order of spins or orbitals brings, so the crystal may be unstable against one.", "The hull is built from a list of measured and predicted phases of these elements, in the same method. Most of those were relaxed by a learned potential and then loosely by DFT, which in a few left the potential's cell as it was.", "In our tests the cohesive energies of 22 transition metals missed by 0.4 eV per atom on average, and a compound carries its elements' errors in proportion.", "The states at the Fermi level are averaged over about 0.1 eV.", "Our list of phases has no other structure of this formula, so none was compared.", "r²SCAN puts the magnetic metals Cr, Fe and Co too low in energy beside many of their compounds, so one that has been made can seem unstable, most of all where that element is among its competing phases. In our tests, the formation energies of CoSb, Co₂P, Zr₂Co, HfCo₂, FeGe, FeSi and Cr₃Si lay about 0.1 to 0.2 eV per atom above measured ones, but those of Pt's alloys with Cr or Fe (CrPt₃, FePt, FePt₃ and Fe₃Pt) lay about as far below.", "r²SCAN can give a metal moments that are too large, or that the real one lacks, and can choose the wrong order."], "values": {"formation_energy_eV_per_atom": -0.502, "energy_above_hull_meV_per_atom": 91, "cohesive_energy_eV_per_atom": 4.13, "band_gap_eV": 0.0, "states_at_fermi_level_per_eV_per_atom": 0.36, "unenhanced_sommerfeld_coefficient_mJ_per_K2_per_mol_of_atoms": 0.85, "density_g_per_cm3": 6.16, "volume_Å3_per_atom": 19.8, "magnetic_order": "antiferromagnetic", "kind_of_order_is_decided_in_this_method": true, "net_moment_μB_per_formula_unit": 0.0, "dimensions_of_bonding": 3, "is_polar": false, "nearest_neighbours_Å": {"Co–Ge": 2.57, "Ge–Ge": 2.57, "Mg–Ge": 2.57, "La–Ge": 3.27}, "neighbours": {"La": "8 Ge at 3.27 Å, 4 Mg at 3.47 Å and 4 Co at 3.47 Å", "Mg": "4 Ge at 2.57 Å, 4 Co at 3.00 Å and 4 La at 3.47 Å", "Co": "4 Ge at 2.57 Å, 4 Mg at 3.00 Å and 4 La at 3.47 Å", "Ge": "1 Ge at 2.57 Å, 2 Mg at 2.57 Å, 2 Co at 2.57 Å and 4 La at 3.27 Å"}, "lowest_mixture_of_other_formulas": [{"formula": "LaCo2Ge2", "space_group": "I4/mmm", "share_of_atoms": 0.444, "formation_energy_eV_per_atom": -0.537, "structure_is_from": "the Materials Project"}, {"formula": "La4Mg5Ge6", "space_group": "Cmc2_1", "share_of_atoms": 0.333, "formation_energy_eV_per_atom": -0.749}, {"formula": "Mg2Ge", "space_group": "Fm-3m", "share_of_atoms": 0.133, "formation_energy_eV_per_atom": -0.351, "structure_is_from": "the Materials Project"}, {"formula": "LaCoGe2", "space_group": "Cmcm", "share_of_atoms": 0.089, "formation_energy_eV_per_atom": -0.655, "structure_is_from": "the Materials Project"}], "energy_above_that_mixture_meV_per_atom": 91}, "structure": {"cell": {"a": 4.25, "c": 10.962}, "sites": [["La", "2a", 0, 0, 0], ["Mg", "2c", 0, 0.5, 0.25], ["Co", "2d", 0, 0.5, 0.75], ["Ge", "4e", 0, 0, 0.3826]], "relaxed_in": "r²SCAN", "before_relaxation": {"source": "a calculated one from the Open Quantum Materials Database", "space_group": "I-4m2", "cell": {"a": 4.185, "c": 10.993}, "sites": [["La", "2a", 0, 0, 0], ["Mg", "2c", 0, 0.5, 0.25], ["Co", "2d", 0, 0.5, 0.75], ["Ge", "4e", 0, 0, 0.3816]]}}, "notes_on_the_results": {"notes": ["The formation energy is relative to double hcp La, hcp Mg, ferromagnetic fcc Co (lower in r²SCAN than its usual form) and diamond Ge."]}, "run_times": {"relaxation_and_ground_state": ["The learned potential PET-OMat, first guess at the structure, which DFT may not use (5 atoms): 7 s on 4 vCPUs (AMD EPYC).", "r²SCAN single point, 7 runs: from 9 s (5 atoms, 512 k-points, light settings) to 28 s (10 atoms, 256 k-points, spin-polarised, light settings) on 4 vCPUs, summing to 2.0 min.", "r²SCAN single point, 4 runs (10 atoms, spin-polarised): from 20 s (448 k-points) to 39 s (256 k-points, light settings) on 16 vCPUs, summing to 1.9 min.", "r²SCAN relaxation (5 atoms, 400 k-points, spin-polarised, 6 steps): 29 s on 4 vCPUs (Intel Xeon).", "r²SCAN relaxation, 3 runs (10 atoms, spin-polarised, 4 steps): from 14 s (200 k-points) to 39 s (448 k-points) on 16 vCPUs (AMD EPYC), summing to 74 s.", "r²SCAN single point with band energies (10 atoms, 448 k-points, bands at 207 k-points, spin-polarised): 33 s on 16 vCPUs (AMD EPYC).", "Together these used 70 vCPU-minutes."]}}